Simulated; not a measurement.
{"formula": "Ba2YFeO5", "space_group": "P2_1/c", "property": "effective masses", "method": {"name": "r²SCAN+U without spin–orbit coupling or phonons, as the bare bands' conductivity masses, averaged over each edge's carriers at 300 K", "program": "The DFT code and BoltzTraP2 26.3.1"}, "notes": ["A carrier's mass is the harmonic mean over directions.", "The distance to the next band is the least at one k-point, among the states within 0.1 eV of the edge.", "The masses are averaged over magnetic domains.", "The moments are held in their order, which a real crystal may have lost at 300 K. Another order, even of nearly the same energy, can halve or double a heavy mass.", "Values are capped at 50 mₑ. A heavier mass is only rough, and the interpolation's noise can make it far too light.", "These masses can depend strongly on the U, and with the same U two codes differed by a quarter in one of our tests. Real carriers in such a crystal may hop as small polarons, which are left out.", "The remaining notes are on the crystal's structure and ground state.", "In our tests on oxides, the gap in r²SCAN with a U missed measured ones by 0.5 eV on average, and was about as often too wide as too narrow.", "r²SCAN+U can choose the wrong magnetic order, or give one to a crystal that really has none."], "caution": "Some of these results are doubtful; see the notes after them.", "values": {"electron_mass_mₑ": "over 50", "electron_masses_by_direction_mₑ": {"at 14° from the normal to the ab plane": 42, "at 14° from a": "over 50", "along b": "over 50"}, "electron_density_of_states_mass_mₑ": 17, "effective_density_of_conduction_states_at_300_K_per_cm3": 1.8e+21, "distance_to_the_next_conduction_band_of_its_spin_eV": 0.0, "hole_mass_mₑ": 19, "hole_masses_by_direction_mₑ": {"along b": 13, "at 3° from c": 20, "at 3° from the normal to the bc plane": 31}, "hole_density_of_states_mass_mₑ": 8.7, "effective_density_of_valence_states_at_300_K_per_cm3": 6.5e+20, "distance_to_the_next_valence_band_of_its_spin_eV": 0.0}, "structure": {"cell": {"a": 7.837, "b": 6.085, "c": 14.631, "beta": 120.41}, "sites": [["Ba", "4e", 0.1127, 0.241, 0.1184], ["Ba", "4e", 0.366, 0.738, 0.3479], ["Y", "4e", 0.138, 0.2516, 0.87], ["Fe", "4e", 0.3411, 0.7353, 0.0837], ["O", "4e", 0.0289, 0.5507, 0.7751], ["O", "4e", 0.1588, 0.735, 0.6314], ["O", "4e", 0.2555, 0.5492, 0.4761], ["O", "4e", 0.2899, 0.046, 0.5212], ["O", "4e", 0.3858, 0.2343, 0.8226]], "relaxed_in": "r²SCAN+U (U = 2.5 eV on Fe)", "starting_structure": "a calculated one from the Materials Project"}, "ground_state": {"method": "r²SCAN+U", "program": "dft", "energy_above_hull_meV_per_atom": 0, "magnetic_order": "antiferromagnetic"}, "notes_on_the_results": {"notes": ["Electrons: 41.8 mₑ at 14° from the normal to the ab plane, 73 at 14° from a and 120 along b, with a harmonic mean of 65. Their density-of-states mass, with all bands and valleys, is 17.1 mₑ. At the edge's own wavevector, the next band of its spin lies 0.04 eV higher. Among the states within 0.1 eV of the edge, that vertical distance falls to zero.", "The magnetic cell is twice as large as the crystal's primitive cell. That folds the bands, so the next band can be the same one, brought from another wavevector.", "A check of the slopes at some points suggests that the interpolation makes the electrons about 9% too heavy.", "A check of the slopes at some points suggests that the interpolation makes the holes about 11% too heavy."], "on_the_method": {"known_error": "We have no test on magnets or on bands as narrow as its electrons' and holes', whose masses depend strongly on the functional and the U, and whose real carriers often hop as small polarons."}}, "run_times": {"this_property": ["r²SCAN+U single point with band energies, 9 runs (72 atoms, 48 k-points, spin-polarised): from 2.1 min (bands at 1 k-point) to 8.3 min (bands at 145 k-points) on 16 vCPUs (AMD EPYC), summing to 52 min.", "BoltzTraP2, band interpolation and Boltzmann transport (72 atoms, 60 bands, 138 irreducible k-points): 6 s on 4 vCPUs (Intel Xeon).", "Together these used 14 vCPU-hours."]}}